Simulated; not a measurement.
{"formula": "Ca2HfO4", "space_group": "Pbam", "property": "point defect", "of": {"defect": "F on O's site", "site": ["O", "4h", 0.1378, 0.8065, 0.5]}, "method": {"name": "r²SCAN supercell at one k-point, searched from several starting structures in PBEsol, corrected for its size, and set against HSE06's band edges", "program": "VASP 6.6.1, with our DFT code for the band edges and the permittivity, and pydefect 0.10.1 for the correction", "known_error": "Twenty donors' levels were 0.15 eV from measured ones on average, but the seven deeper than 0.1 eV were 0.4 off and the worst 1.4; formation energies were 0.5 eV off for Schottky and Frenkel pairs, nearly all in halides, and a like calculation of neutral oxygen vacancies was 0.8 eV off."}, "notes": ["Charges from +1 to −1 were calculated, in a supercell of 84 atoms whose images lie 11.3 Å apart. There, at one mean-value k-point, away from Γ, VASP relaxed eleven defect structures with PBEsol, and then, with r²SCAN, the best at each charge that the defect held. A relaxation stops, often at its first step in the second functional, once it is predicted to gain under 4 meV more in the first or 8 meV in the second, and that gain is counted. One that runs out of steps may have up to 50 meV left. The size correction (after Kumagai and Oba) uses a static permittivity of 12 to 23 by axis. Of two sites it is on the one that is lowest at a charge of +1, by 0.15 eV in PBEsol. Its other charges were started only there, and on another site its levels may differ.", "The remaining notes are on the crystal's structure and ground state.", "The gap in r²SCAN is typically 20 to 30% too narrow, by our tests."], "caution": "Some of these results are doubtful; see the notes after them.", "structure": {"cell": {"a": 5.709, "b": 9.847, "c": 3.263}, "sites": [["Ca", "4g", 0.0668, 0.3195, 0], ["Hf", "2b", 0, 0, 0.5], ["O", "4g", 0.2278, 0.0444, 0], ["O", "4h", 0.1378, 0.8065, 0.5]], "relaxed_in": "r²SCAN", "starting_structure": "a calculated one from the Materials Project"}, "values": {"host_band_gap_eV": 5.47, "stable_charges": [1, 0], "further_charges_may_be_stable": true, "transition_levels": [{"charges": "+1/0", "above_valence_band_eV": null, "below_conduction_band_eV": null}], "formation_energy_with_fermi_level_at_valence_band_top_eV": {"+1": -3.79, "0": null}, "formation_energy_with_fermi_level_in_mid_gap_eV": -1.06, "growth_for_these_energies": {"favours_the_defect": "most", "chemical_potentials_from_elements_at_0_K_eV": {"F": -6.1, "O": -5.9}, "in_equilibrium_with": ["solid CaO from the Materials Project", "solid CaHfO₃ from the Materials Project", "solid CaF₂ from the Materials Project", "solid Hf₆O (structure by analogy)"]}, "unpaired_electrons": {"+1": 0, "0": 1}}, "ground_state": {"method": "r²SCAN", "program": "our DFT code", "energy_above_hull_meV_per_atom": 3, "magnetic_order": "none"}, "notes_on_the_results": {"notes": ["Aligned by the mean electrostatic potential, HSE06's valence-band top lies 0.73 eV below r²SCAN's, and its conduction-band bottom 0.34 eV above r²SCAN's, whose gap is 4.40 eV with the supercell's settings. These values leave out spin–orbit coupling, which hardly changes the ground state's gap. Unless it is said below, a deep level stays put while those edges move, so its depth changes by that edge's shift.", "It isn't known whether the defect can turn negative.", "At a charge of +1, it has 1 Hf at 2.24 Å and 4 Ca at 2.43 Å, where O had 1 Hf at 2.06 Å and 4 Ca at 2.35 Å. At a charge of 0 the defect has the localised electron. 42% of its orbital is on one Hf. The Hf's 5 bonds to O, of 1.95 to 2.10 Å, lengthen by between 0.00 and 0.10 Å, and its bond to F, of 2.24 Å, lengthens by 0.02 Å.", "These energies put the crystal 3 meV per atom above its competing phases of other formulas, which is within the functional's error, so it is taken as level with them, which narrows the chemical potentials' range or fixes them.", "The following capture's numbers are only for information, and aren't settled, since the energy of one of its two charges isn't. At a charge of 0 the defect can capture a hole from the valence-band top, which frees 5.16 eV. The atoms then move, by 2.7 amu^½ Å in mass-weighted distance, and give 1.08 eV to phonons, so the emission peaks at 4.08 eV. Of that relaxation, 0.35 eV is the correction for the cell's size, mostly for the ions' polarisation beyond it. The motion and its forces are only those within the cell. By the forces that set off that motion, the phonons' mean energy is 58 meV, and so the Huang–Rhys factor is 19. That makes the band 0.59 eV wide at half its height in the cold, and 0.66 eV at 300 K. The two states' parabolas cross 3.8 eV up, which is the classical barrier to capture without light. Any error in HSE06's gap passes into these energies.", "At a charge of −1 the extra electrons spread widely from each of the search's usual starting structures that settled in PBEsol, whose conduction band lies too low. So four distorted starting structures were relaxed again at a k-point where that band lies 0.59 eV higher. None gave a settled structure with those electrons localised in the gap. A DX centre isn't ruled out.", "At a charge of 0 the electron is loosely trapped. In our tests such ones came out up to 1.1 eV deeper than in HSE06, so that charge's energy and levels aren't settled.", "These numbers aren't settled, and are only for information. With the Fermi level at the valence-band top, the formation energy came out at 1.37 eV at a charge of 0. A localised carrier's energy is from an orbital of the distorted cell without it, and moves with its band edge from r²SCAN to HSE06. Counted from the valence-band top, the runs put the level (+1/0) at 5.16 eV.", "F₂ and O₂ are taken as no richer than at 1000 K and 1 bar, and all else is at 0 K. With the Fermi level less than 3.79 eV above the valence-band top its energy is below zero, so it would form until it had pushed the Fermi level back.", "Only the nearest neighbours are listed, so longer bonds may be left out. HSE06 often makes so wide a gap too narrow, by a few tenths of an eV or, in the widest, by over 2 eV, so levels may lie further from one edge or both than is given, and one just inside the true gap may be missed. The edges' error also passes into the formation energies of charged states, and of those with a shallow or localised carrier.", "The remaining notes are on the crystal's structure and ground state.", "Learned potentials relaxed some other structures of this formula and put them higher, and DFT didn't calculate them, so one may still be lower."]}, "run_times": {"this_property": ["Our DFT code, r²SCAN single point (14 atoms, 60 k-points): 6 s on 4 vCPUs (AMD EPYC).", "Our DFT code, HSE06 single point with band energies (14 atoms, 30 k-points, bands at 2 k-points): 39 s on 16 vCPUs (AMD EPYC).", "Our DFT code, r²SCAN single point with band energies (14 atoms, 135 k-points, bands at 4 k-points): 11 s on 4 vCPUs (AMD EPYC).", "Our DFT code, r²SCAN DFPT Γ-point phonons, permittivity and Born charges with their ground state (14 atoms, 60 k-points, further k-points of its own for the field's response): 1.9 min on 4 vCPUs (Intel Xeon 6975P-C).", "pydefect, finite-size charge corrections, 13 runs: 2 to 3 s each on 4 vCPUs, summing to 27 s.", "Its runs, timed or not, include those on the perfect crystal, and any on an element, but not those behind its hull of competing phases."]}}